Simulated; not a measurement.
{"formula": "SnO(SeO3)", "space_group": "Ima2", "property": "Mössbauer parameters", "of": {"nucleus": "119Sn"}, "method": {"name": "r²SCAN", "program": "dft", "known_error": "In our tests its isomer shifts missed 27 measured ones by 0.12 mm/s on average, and its splittings were typically a quarter off, and too large for tin(II)."}, "notes": ["The parameters are for atoms at rest. Velocities are for the γ ray of 23.87 keV. The splitting has the sign of eQVzz, for the excited level's tabulated quadrupole moment Q of −132 mb (Stone, IAEA, INDC(NDS)-0833, 2021).", "The isomer shift is against CaSnO₃ or SnO₂, from the density at the nucleus by a straight line that is fitted to the measured shifts of 27 sites. How well it ranks similar crystals hasn't been tested.", "Spin–orbit coupling is left out, which can move the gradients at and beside Sn. In our tests it moved some heavy elements' by next to nothing, and Bi's in Bi₂Se₃ by over half.", "The remaining notes are on the crystal's structure and ground state.", "The gap in r²SCAN is typically 20 to 30% too narrow, by our tests."], "structure": {"cell": {"a": 6.572, "b": 13.379, "c": 3.964}, "sites": [["Sn", "4b", 0.25, 0.1523, 0], ["Se", "4b", 0.25, 0.6145, 0.3028], ["O", "4b", 0.25, 0.0117, 0.7838], ["O", "4b", 0.25, 0.1911, 0.5015], ["O", "8c", 0.0583, 0.6394, 0.5833]], "relaxed_in": "r²SCAN", "starting_structure": "a calculated one from the Open Quantum Materials Database"}, "values": {"sites": {"Sn": {"isomer_shift_mm_per_s": 0.04, "quadrupole_splitting_mm_per_s": 0.51, "Vzz_1e21_V_per_m2": -5.67, "asymmetry": 0.76, "Vzz_axis": "towards a neighbouring O"}}}, "ground_state": {"method": "r²SCAN", "program": "dft", "energy_above_hull_meV_per_atom": 72, "magnetic_order": "none"}, "notes_on_the_results": {"notes": ["By Löwdin's projections, Sn's valence shell holds 0.81 s and 1.43 p electrons, of which the p orbital along the axis of Vzz holds 0.48 electrons, and the two across it 0.47 each on average. These counts move charge from anions to cations, so they compare only between sites with like neighbours, and to about 0.03 electron. In our tests an imbalance of under 0.2 electron followed the gradient poorly. In a few test crystals an s electron was worth about +3.6 mm/s of shift, and a p electron −0.4."]}, "run_times": {"this_property": ["r²SCAN single point with electric field gradients (12 atoms, 240 k-points): 18 s on 4 vCPUs (AMD EPYC).", "r²SCAN single point (12 atoms, 240 k-points): 29 s on 4 vCPUs (AMD EPYC).", "Together these used 3.1 vCPU-minutes."]}}